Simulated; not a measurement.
{"material": "amorphous SiO₂/largely crystalline HfO₂ with an oxide layer of 50% Ac and 50% P", "family": "dipole layers between amorphous silica and largely crystalline hafnia", "design": {"dopant": "P", "codopant": "Ac", "share": 50}, "added_cations_1e14_per_cm2": {"Ac": 3.63, "P": 3.63}, "method": "Learned potentials made this structure. NEP89 quenched the two films, and PET-MAD relaxed them, and then, with every mass set to 25 u, melted the middle of the stack at 5000 K, held it at 3200 K for 4.5 ps, cooled it to 1400 K in 9 ps and then to 100 K, and relaxed it. r²SCAN at 500 eV (PAW, Γ point, dipole correction) then relaxed it for up to 12 steps, towards 0.12 eV/Å. Atoms tagged 0 stayed where the potentials put them, and those tagged 2 moved as one body. The undoped stacks' and crystalline oxides' values were calculated beforehand in the DFT code, with the same PAW files. A threshold shift is the vacuum step of a blank, which is the same stack with a layer of HfO₂, less this stack's. In trials with P alone, no chain of bonds joined the silica to the hafnia in 3 of 16 cells. The shift of such a cell is that of two separate faces with the oxide between them, and not of a bonded gate stack.", "check_against_measurements": "This method missed its check: for six elements, differences between mean shifts were 0.32 V off, where 0.25 was allowed and predicting no change gives 0.44. That supports a large change's direction, and not its size. The other quantities are unchecked. No measured shift was compared for Ac. No measured shift was compared for P.", "limits": "There is no silicon channel, gate metal or fixed charge, and the layer was put at the interface by hand. The potentials have no explicit long-range electrostatics. PET-MAD's energies favour large dipoles more than r²SCAN's do, so it probably exaggerates differences between layers. The slab's free faces can set its gap. The melt's height is fixed by an assumed volume for each oxide, which the added thickness mostly repeats.", "note": "This is one small glass. Its step scatters from glass to glass by 0.6 to 1.2 V, depending on the layer, so only the mean of many is a prediction. A state's shares are as the DFT code divides it among the atoms, and another division would give other shares.", "zero_of_the_shifts": "The blank only adds HfO₂ to HfO₂, which should shift nothing, yet its vacuum step lies 0.26 ± 0.05 V from that of the stack with no layer, for an unknown cause. So the zero of these shifts is unsure by about that much, and those from the blank were mostly more negative than the measured ones.", "threshold_shift_of_all_cells_V": {"mean": -0.328, "standard_error": 0.091, "cells": 127, "mean_from_the_stack_with_no_layer": -0.067}, "r2SCAN": {"vacuum_step_hafnia_less_silica_eV": -1.733, "slab_gap_eV": 3.843, "highest_filled_state_shares": {"Si": 0.02, "O": 0.93, "Hf": 0.0, "P": 0.0, "Ac": 0.04}, "lowest_empty_state_shares": {"Si": 0.0, "O": 0.4, "Hf": 0.6, "P": 0.0, "Ac": 0.0}, "threshold_shift_V": -0.119, "largest_force_left_eV_per_angstrom": 0.043, "dopants": {"Ac": {"effective_coordination_number": 5.05, "oxygen_bond_angstrom": 2.491, "share_of_its_oxygens_on_Si": 0.41, "share_of_its_oxygens_on_Hf": 0.47}, "P": {"effective_coordination_number": 3.85, "oxygen_bond_angstrom": 1.537, "share_of_its_oxygens_on_Si": 0.27, "share_of_its_oxygens_on_Hf": 0.4}}, "Si_O_Si_bridges": 43, "oxygens_on_one_Si": 10, "O_O_bonds": 0}, "structure_from_the_learned_potentials": {"cell_angstrom": [10.5, 10.5, 30.0], "elements": "Si Si Si O O O O O Si O O O O O O O O O Si O Si O O O Si O O O O O Si O Si O O Si Si O Si Si Si O O O Si O O O Si O O Si O Si Si O O O O O O O O Si O O O Si Si O Si Si Hf O O Hf Hf O Hf O O O O O O Hf O Hf O Hf Hf O O Hf Hf O O O O Hf O O Hf O O O O Hf Hf Hf O Hf O O O O O Hf O O O O O Hf O Hf Hf O Hf O O O Hf O Hf O O O O O Hf O O O P O O Ac P O O O Ac O Ac O O Ac P O O O O O O O O P", "tags": "101000110010010110110100101010110101100011110110011011010001100101011000122122212221121222221212122211121121112211112121112121221111222221211121111111111111111111111111", "positions_angstrom": [[4.402, 10.063, 11.087], [5.356, 6.507, 5.827], [5.51, 1.619, 9.189], [4.18, 5.397, 5.666], [1.628, 4.806, 5.594], [1.114, 8.47, 7.761], [5.37, 2.605, 10.472], [7.684, 3.654, 11.438], [8.049, 5.33, 6.039], [6.78, 2.412, 8.492], [1.783, 2.148, 13.061], [6.089, 2.103, 5.975], [2.906, 4.525, 7.89], [5.173, 4.214, 12.409], [0.042, 10.028, 5.962], [3.689, 0.791, 11.864], [4.536, 6.729, 11.902], [6.75, 5.894, 5.234], [2.964, 5.595, 9.052], [5.399, 9.054, 11.941], [1.043, 8.726, 6.169], [5.527, 7.811, 9.798], [2.514, 9.02, 5.61], [9.442, 9.755, 8.295], [0.555, 1.977, 9.468], [4.476, 9.098, 7.513], [3.162, 9.059, 10.71], [7.927, 3.803, 6.547], [1.542, 10.006, 12.581], [8.487, 1.21, 6.744], [9.076, 3.814, 10.643], [1.347, 1.039, 10.535], [0.017, 8.71, 8.919], [10.351, 4.405, 11.567], [3.513, 2.834, 5.953], [2.044, 0.971, 12.04], [7.426, 3.112, 16.633], [0.571, 7.324, 5.508], [4.574, 1.642, 6.326], [4.758, 7.742, 8.347], [6.204, 3.069, 11.778], [9.559, 2.378, 10.022], [5.372, 0.154, 9.922], [6.408, 1.895, 12.852], [0.358, 5.767, 5.947], [1.431, 3.34, 9.762], [0.624, 9.063, 10.331], [5.62, 6.753, 7.41], [9.351, 6.058, 8.473], [1.642, 5.795, 9.974], [8.895, 4.881, 9.464], [4.083, 9.208, 5.932], [4.17, 5.039, 10.004], [1.341, 4.502, 10.913], [9.804, 0.37, 7.166], [9.638, 7.398, 9.26], [4.896, 7.964, 5.208], [0.142, 5.61, 7.568], [4.504, 1.344, 7.931], [6.448, 0.097, 14.949], [2.6, 4.657, 12.041], [0.369, 1.413, 7.871], [4.37, 0.25, 5.508], [4.135, 5.17, 11.601], [9.456, 5.36, 5.212], [1.453, 7.458, 12.308], [3.315, 7.041, 8.513], [1.715, 8.792, 11.48], [6.319, 1.61, 14.461], [8.207, 6.273, 7.359], [3.06, 4.377, 6.267], [7.349, 2.369, 6.956], [6.385, 7.79, 19.333], [9.863, 5.185, 24.736], [6.366, 7.992, 24.791], [8.049, 10.258, 20.607], [1.116, 9.143, 24.36], [9.865, 10.435, 24.737], [8.114, 3.892, 24.365], [6.148, 1.116, 21.067], [1.115, 7.673, 22.97], [1.113, 5.149, 22.778], [2.864, 5.185, 24.732], [9.509, 3.942, 20.16], [2.242, 0.405, 16.839], [2.865, 1.31, 23.262], [4.513, 1.082, 18.954], [8.117, 9.142, 24.365], [6.362, 2.742, 24.792], [6.364, 1.306, 23.267], [1.114, 3.893, 24.36], [8.112, 2.422, 22.978], [6.599, 3.907, 20.752], [2.866, 6.559, 23.262], [8.151, 5.331, 20.677], [4.623, 10.398, 22.779], [10.37, 9.822, 17.156], [2.866, 7.995, 24.787], [4.62, 5.15, 22.78], [4.615, 3.893, 24.362], [4.619, 5.62, 16.417], [2.816, 5.953, 21.063], [1.132, 9.962, 20.703], [8.115, 7.672, 22.976], [7.067, 7.117, 11.757], [8.326, 6.689, 19.216], [8.114, 5.146, 22.782], [2.713, 7.367, 19.342], [9.673, 8.147, 18.449], [2.816, 2.294, 18.839], [4.617, 7.674, 22.974], [9.862, 1.307, 23.265], [2.916, 8.842, 20.811], [4.803, 9.055, 18.835], [1.093, 8.573, 19.11], [4.597, 6.614, 19.359], [8.114, 10.397, 22.782], [9.822, 2.181, 19.292], [6.364, 5.183, 24.739], [9.956, 1.124, 21.054], [1.246, 3.206, 19.693], [1.232, 5.945, 19.064], [1.113, 10.398, 22.778], [6.096, 2.424, 19.465], [9.868, 7.995, 24.788], [4.528, 10.204, 20.588], [4.618, 9.143, 24.363], [1.112, 2.422, 22.971], [0.931, 4.941, 20.725], [2.8, 0.924, 21.023], [7.861, 9.184, 18.725], [9.938, 6.216, 21.231], [6.366, 6.557, 23.266], [4.615, 2.424, 22.972], [9.864, 6.558, 23.264], [6.365, 10.433, 24.741], [2.866, 10.436, 24.73], [7.987, 1.407, 19.366], [2.863, 2.745, 24.786], [6.372, 9.107, 20.891], [4.822, 5.122, 20.65], [1.083, 0.692, 18.991], [9.865, 2.745, 24.789], [6.418, 6.452, 21.098], [6.028, 5.527, 17.182], [6.887, 4.675, 16.222], [4.127, 3.428, 19.849], [4.906, 10.371, 16.634], [5.756, 7.629, 11.372], [8.692, 3.395, 17.603], [9.713, 9.13, 20.545], [0.117, 1.825, 17.221], [0.528, 6.972, 14.345], [6.474, 6.954, 17.336], [0.258, 4.687, 17.165], [5.975, 4.73, 18.479], [7.564, 2.482, 15.153], [2.906, 3.469, 14.64], [3.72, 6.943, 16.041], [2.834, 7.23, 17.254], [2.88, 6.368, 14.905], [4.844, 2.105, 14.994], [10.083, 7.014, 16.829], [4.54, 8.132, 15.655], [0.707, 4.8, 14.925], [6.327, 2.237, 17.441], [2.596, 3.269, 17.171], [0.831, 0.462, 17.39]]}, "structure_after_r2SCAN": {"cell_angstrom": [10.5, 10.5, 30.0], "elements": "Si Si Si O O O O O Si O O O O O O O O O Si O Si O O O Si O O O O O Si O Si O O Si Si O Si Si Si O O O Si O O O Si O O Si O Si Si O O O O O O O O Si O O O Si Si O Si Si Hf O O Hf Hf O Hf O O O O O O Hf O Hf O Hf Hf O O Hf Hf O O O O Hf O O Hf O O O O Hf Hf Hf O Hf O O O O O Hf O O O O O Hf O Hf Hf O Hf O O O Hf O Hf O O O O O Hf O O O P O O Ac P O O O Ac O Ac O O Ac P O O O O O O O O P", "tags": "101000110010010110110100101010110101100011110110011011010001100101011000122122212221121222221212122211121121112211112121112121221111222221211121111111111111111111111111", "positions_angstrom": [[4.393, 10.087, 11.067], [5.356, 6.507, 5.827], [5.499, 1.639, 9.182], [4.18, 5.397, 5.666], [1.628, 4.806, 5.594], [1.114, 8.47, 7.761], [5.3, 2.677, 10.404], [7.652, 3.664, 11.398], [8.049, 5.33, 6.039], [6.78, 2.412, 8.492], [1.658, 2.178, 12.9], [6.089, 2.103, 5.975], [2.906, 4.525, 7.89], [5.169, 4.249, 12.377], [0.042, 10.028, 5.962], [3.662, 0.811, 11.827], [4.489, 6.766, 11.904], [6.75, 5.894, 5.234], [2.951, 5.6, 9.05], [5.384, 9.076, 11.934], [1.043, 8.726, 6.169], [5.506, 7.834, 9.794], [2.514, 9.02, 5.61], [9.442, 9.755, 8.295], [0.542, 1.974, 9.455], [4.476, 9.098, 7.513], [3.169, 9.072, 10.676], [7.927, 3.803, 6.547], [1.549, 10.003, 12.547], [8.487, 1.21, 6.744], [9.06, 3.808, 10.629], [1.36, 0.994, 10.443], [0.017, 8.71, 8.919], [10.32, 4.425, 11.546], [3.513, 2.834, 5.953], [2.009, 0.964, 11.965], [7.141, 3.007, 16.461], [0.571, 7.324, 5.508], [4.574, 1.642, 6.326], [4.758, 7.742, 8.347], [6.159, 3.094, 11.712], [9.549, 2.369, 10.019], [5.399, 0.186, 9.933], [6.331, 1.84, 12.689], [0.358, 5.767, 5.947], [1.41, 3.334, 9.764], [0.621, 9.073, 10.32], [5.62, 6.753, 7.41], [9.351, 6.058, 8.473], [1.615, 5.782, 9.947], [8.889, 4.865, 9.436], [4.083, 9.208, 5.932], [4.166, 5.08, 10.002], [1.315, 4.5, 10.904], [9.804, 0.37, 7.166], [9.636, 7.396, 9.261], [4.896, 7.964, 5.208], [0.142, 5.61, 7.568], [4.504, 1.344, 7.931], [6.262, -0.007, 14.749], [2.584, 4.661, 12.007], [0.369, 1.413, 7.871], [4.37, 0.25, 5.508], [4.11, 5.203, 11.596], [9.456, 5.36, 5.212], [1.465, 7.436, 12.236], [3.315, 7.041, 8.513], [1.728, 8.784, 11.452], [6.149, 1.507, 14.277], [8.207, 6.273, 7.359], [3.06, 4.377, 6.267], [7.349, 2.369, 6.956], [6.05, 7.676, 19.097], [9.522, 5.037, 24.495], [6.025, 7.844, 24.55], [7.714, 10.127, 20.357], [0.775, 8.995, 24.119], [9.524, 10.287, 24.496], [7.772, 3.744, 24.124], [5.817, 0.98, 20.851], [0.774, 7.525, 22.729], [0.772, 5.001, 22.537], [2.522, 5.037, 24.49], [9.189, 3.836, 19.94], [1.868, 0.264, 16.556], [2.524, 1.161, 23.02], [4.197, 0.955, 18.736], [7.775, 8.994, 24.124], [6.02, 2.594, 24.551], [6.022, 1.158, 23.026], [0.773, 3.745, 24.118], [7.771, 2.274, 22.737], [6.256, 3.774, 20.559], [2.524, 6.411, 23.02], [7.809, 5.204, 20.423], [4.282, 10.25, 22.538], [10.013, 9.709, 16.941], [2.524, 7.847, 24.546], [4.279, 5.001, 22.539], [4.274, 3.745, 24.121], [4.352, 5.498, 16.276], [2.485, 5.848, 20.836], [0.782, 9.836, 20.453], [7.774, 7.524, 22.734], [7.012, 7.107, 11.72], [7.986, 6.602, 19.021], [7.772, 4.998, 22.54], [2.384, 7.255, 19.086], [9.338, 8.035, 18.199], [2.489, 2.157, 18.674], [4.276, 7.525, 22.732], [9.521, 1.159, 23.023], [2.572, 8.725, 20.575], [4.435, 8.917, 18.612], [0.762, 8.459, 18.864], [4.258, 6.48, 19.098], [7.773, 10.249, 22.541], [9.485, 2.081, 19.055], [6.023, 5.035, 24.498], [9.617, 0.986, 20.823], [0.919, 3.071, 19.52], [0.9, 5.841, 18.85], [0.772, 10.25, 22.536], [5.77, 2.303, 19.263], [9.526, 7.846, 24.547], [4.19, 10.065, 20.342], [4.277, 8.995, 24.121], [0.771, 2.274, 22.729], [0.584, 4.826, 20.486], [2.464, 0.812, 20.79], [7.513, 9.084, 18.505], [9.588, 6.092, 21.003], [6.025, 6.408, 23.024], [4.274, 2.276, 22.731], [9.523, 6.41, 23.022], [6.024, 10.285, 24.499], [2.525, 10.288, 24.489], [7.656, 1.29, 19.158], [2.521, 2.597, 24.544], [6.028, 8.976, 20.662], [4.486, 5.007, 20.407], [0.757, 0.572, 18.747], [9.524, 2.596, 24.548], [6.073, 6.328, 20.862], [5.783, 5.435, 16.987], [6.615, 4.565, 16.022], [3.821, 3.317, 19.614], [4.597, 10.32, 16.363], [5.708, 7.65, 11.367], [8.375, 3.282, 17.467], [9.382, 9.003, 20.323], [-0.254, 1.699, 16.993], [0.316, 6.989, 14.211], [6.237, 6.859, 17.1], [-0.008, 4.538, 16.938], [5.757, 4.668, 18.308], [7.374, 2.376, 15.007], [2.759, 3.508, 14.51], [3.465, 6.814, 15.832], [2.468, 7.048, 16.976], [2.746, 6.244, 14.629], [4.668, 2.007, 14.774], [9.745, 6.898, 16.641], [4.296, 8.015, 15.54], [0.519, 4.79, 14.75], [6.002, 2.161, 17.243], [2.285, 3.147, 17.029], [0.48, 0.349, 17.146]]}, "run_times": ["melt and quench of 2 cells with the learned potential PET-MAD, 64 runs (168 atoms): 2,144 to 7,727 s each on 4 vCPUs (AMD EPYC, Intel Xeon).", "r²SCAN relaxation, 127 runs (168 atoms): 392 to 2,006 s each on 16 vCPUs (AMD EPYC, Intel Xeon).", "HSE06 single point, 4 runs (168 atoms): 931 to 1,715 s each on 16 vCPUs (AMD EPYC, Intel Xeon)."]}